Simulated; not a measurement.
{"formula": "Sc9MgHf2", "space_group": "P4/mmm", "property": "magnetic moments under pressure", "method": {"name": "r²SCAN, from cells of slightly less and more volume with the shape and atoms relaxed, at 0 K", "program": "dft", "known_error": "In our tests of r²SCAN on three strongly magnetic metals, the net moment's fall with pressure was within 12% of the measured one in two of them, but three times too small in YFe₂, and in 29 crystals whose d ln m/d ln V was 1 or more, another meta-GGA found no magnetic order in half, and typically differed by a factor of two in the rest."}, "notes": ["The values leave out spin–orbit coupling."], "caution": "The crystal's structure or ground state is in some doubt; see the notes after the results.", "structure": {"cell": {"a": 4.611, "c": 13.628}, "sites": [["Sc", "1a", 0, 0, 0], ["Sc", "2e", 0, 0.5, 0.5], ["Sc", "2g", 0, 0, 0.3301], ["Sc", "4i", 0, 0.5, 0.1742], ["Mg", "1c", 0.5, 0.5, 0], ["Hf", "2h", 0.5, 0.5, 0.3359]], "relaxed_in": "r²SCAN", "starting_structure": "a calculated one from the Alexandria database"}, "values": {"log_moment_slope_with_log_volume": 2.43, "hydrostatic_bulk_modulus_GPa": 58.9}, "ground_state": {"method": "r²SCAN", "program": "dft", "energy_above_hull_meV_per_atom": 89, "magnetic_order": "antiferromagnetic", "kind_of_order_is_decided_in_this_method": false}, "notes_on_the_results": {"notes": ["With 2% less and more volume (steps of 0.02 in ln V), and the shape and atoms relaxed, in the same magnetic order, the pressure changes by +1.21 and −1.14 GPa, which is a bulk modulus of 58.9 GPa. Each 1% of volume changes a by 0.35% and c by 0.30%.", "The integral of the spin density's size, which is 0.36 μB per atom, changes by −5.36% when squeezed and by +4.36% when stretched, so d ln m/d ln V is 2.43.", "The remaining notes are on the crystal's structure and ground state.", "The magnetic order is undecided, since the lowest states are too close to rank with confidence. DFT often gives a metal weak moments that the real one lacks, so this one's may not be real."]}, "run_times": {"this_property": ["r²SCAN relaxation in a fixed cell, 5 runs (24 atoms, 162 k-points, spin-polarised): from 2.1 min (1 step) to 13 min (4 steps) on 16 vCPUs (Intel Xeon), summing to 29 min."]}}